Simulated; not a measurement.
{"formula": "AgIn0.1Al0.9Te2", "space_group": "I-42d", "property": "random alloy", "of": {"alloy": "AgIn1-xAlxTe2", "x": 0.9}, "method": {"name": "r²SCAN+rVV10 on a special quasirandom cell of 80 atoms, at 0 K and without the entropy of mixing; the gap is HSE06's without spin–orbit coupling, self-consistent on one k-point, plus what a dense mesh adds in the end members, and with degenerate band edges averaged", "program": "The DFT code, and icet 4.0 for the arrangement", "known_error": "In our tests on 14 alloys of tetrahedral semiconductors, the gap (with spin–orbit coupling, where that was calculated) was on average 0.2 eV narrower than the measured one (mostly at low temperature); and six alloys' interaction parameters lay on average 0.03 eV from those fitted to phase diagrams, usually above."}, "notes": ["The gap with spin–orbit coupling is HSE06's, less the 0.16 eV that the coupling takes from the end members' gaps in r²SCAN+rVV10, in proportion.", "In our tests two codes' mixing energies differed by up to 1.3 meV per atom, which here would be 0.06 eV in the interaction parameter.", "The cell holds only 2 In atoms, so it is a rough stand-in for a random alloy, above all for the bowing.", "The distances are means over each shared site's 4 nearest atoms.", "The formation energy is relative to fcc Ag, fcc Al, fcc In and trigonal Te."], "structure": {"cell": {"a": 6.355, "c": 12.099}, "sites": [["Ag", "4a", 0, 0, 0], [{"In": 0.1, "Al": 0.9}, "4b", 0, 0, 0.5], ["Te", "8d", 0.2681, 0.25, 0.125]], "relaxed_in": "r²SCAN+rVV10", "starting_structure": "one between the relaxed AgInTe2 and AgAlTe2, both begun in the structure of AgInTe2, which is a measured one from the Crystallography Open Database"}, "values": {"band_gap_eV": 1.96, "band_gap_with_spin_orbit_eV": 1.8, "gap_type": "direct", "valence_top_at": "Γ", "conduction_bottom_at": "Γ", "bowing_at_this_x_eV": 0.53, "end_members_gaps_in_this_structure_eV": {"AgInTe2": 0.99, "AgAlTe2": 2.12}, "mixing_energy_meV_per_atom": 0.9, "interaction_parameter_eV_per_shared_site": 0.039, "formation_energy_eV_per_atom": -0.39, "density_g_per_cm3": 5.42, "volume_Å3_per_atom": 30.55, "volume_above_vegards_law_percent": 0.0, "mean_nearest_neighbour_distances_Å": {"In–Te": 2.79, "Al–Te": 2.63}}, "ground_state": {"method": "r²SCAN+rVV10", "program": "dft", "energy_above_hull_meV_per_atom": 1}, "notes_on_the_results": {"notes": ["The structure is the supercell's average, in AgInTe2's symmetry, and the atoms lie up to 0.17 Å from its sites. A learned potential took the relaxation's first steps, and DFT finished it."]}, "run_times": {"this_property": ["r²SCAN+rVV10 single point, 4 runs (8 atoms): from 6 s (32 k-points, spin-polarised) to 13 s (128 k-points) on 4 vCPUs, summing to 37 s.", "r²SCAN+rVV10 relaxation (8 atoms, 75 k-points, 4 steps): 10 s on 4 vCPUs (AMD EPYC 9R45).", "r²SCAN+rVV10 single point with band energies, 2 runs (8 atoms, 5×5×5 k-mesh): 11 s (bands at 3 k-points) and 65 s (bands at 61 k-points) on 4 vCPUs.", "r²SCAN+rVV10+SOC single point with band energies, 2 runs (8 atoms, 75 k-points): 10 s (bands at 9 k-points) and 49 s (with a search for the band edges over many further k-points) on 16 vCPUs.", "The learned potential PET-MAD, first guess at the structure, which DFT may not use (8 atoms): 14 s on 4 vCPUs (AMD EPYC).", "r²SCAN+rVV10 single point, 5 runs (8 atoms): from 10 s (36 k-points, spin-polarised) to 16 s (80 k-points) on 4 vCPUs (AMD EPYC), summing to 62 s.", "r²SCAN+rVV10 relaxation, 2 runs (8 atoms): 12 s (32 k-points, 4 steps) and 13 s (36 k-points, 5 steps) on 4 vCPUs (AMD EPYC).", "r²SCAN+rVV10 relaxation (80 atoms, 2×2×2 k-mesh, 4 steps): 1.7 min on 16 vCPUs (AMD EPYC).", "r²SCAN+rVV10 single point with band energies, 4 runs (8 atoms): from 7 s (10 k-points, bands at 4 k-points) to 17 s (36 k-points, bands at 49 k-points) on 4 vCPUs (AMD EPYC), summing to 40 s.", "r²SCAN+rVV10 single point with band energies (80 atoms, 1 k-point, bands at 1 k-point): 22 s on 16 vCPUs (AMD EPYC).", "The learned potential PET-MAD, relaxations of the shaken end members, with the choice of their supercell (80 atoms): 53 s on 4 vCPUs (AMD EPYC).", "HSE06 single point with band energies, 4 runs (8 atoms, bands at 4 k-points): from 21 s (10 k-points) to 31 s (75 k-points) on 16 vCPUs (AMD EPYC), summing to 1.8 min.", "icet and the learned potential PET-MAD, search for a special quasirandom structure, and its relaxation to start DFT from (80 atoms): 33 s on 4 vCPUs (AMD EPYC).", "r²SCAN+rVV10+SOC single point with band energies, 2 runs (8 atoms, 10 k-points, bands at 4 k-points): 20 to 26 s each on 4 vCPUs (AMD EPYC).", "HSE06 single point with unfolded bands (80 atoms, 1 k-point, bands at 1 k-point): 17 min on 32 vCPUs (AMD EPYC).", "Together these used 11 vCPU-hours.", "Of these, the runs added for a random alloy's supercell (methods run: r²SCAN+rVV10, a learned potential, HSE06, r²SCAN+rVV10+SOC) used 10 vCPU-hours.", "A calculation may also rest on runs that weren't added for it.", "Its runs, timed or not, include those on its pure end members."]}}